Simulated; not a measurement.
{"formula": "CsCl", "space_group": "Pm-3m", "property": "sound speeds, the Debye temperature, and rough estimates of the thermal conductivity", "method": {"name": "Christoffel's equation for sound, starting from the crystal as relaxed in RPBE", "program": "dft", "run_in": "RPBE", "by_quantity": ["Debye temperature, longitudinal speed of sound, transverse speed of sound: RPBE, from the elastic constants"], "in_general": "The elastic constants, from strained cells in the ground state's own method, give the speeds and the Debye temperature. Cahill's model gives the conductivity of a glass, and Slack's formula a rough one for the crystal, with no scattering calculated and the anharmonicity guessed from Poisson's ratio. In our test on 51 measured crystals, with r²SCAN's elastic constants, Slack's was typically off by a factor of 2.6, either way. The ground state's own program gives the stresses. Our own scripts fit the elastic constants to them, and apply the published formulas."}, "structure": {"cell": {"a": 4.385}, "sites": [["Cs", "1a", 0, 0, 0], ["Cl", "1b", 0.5, 0.5, 0.5]], "relaxed_in": "RPBE", "starting_structure": "a measured one from the Crystallography Open Database"}, "values": {"longitudinal_sound_speed_of_a_polycrystal_in_km/s": 2.13, "shear_sound_speed_of_a_polycrystal_in_km/s": 1.08, "Debye_mean_of_the_sound_speeds_in_km/s": 1.04, "highest_sound_speed_in_any_direction_in_km/s": 2.82, "lowest_sound_speed_in_any_direction_in_km/s": 0.63, "acoustic_impedance_of_a_polycrystal_in_MRayl": 7.1, "Debye_temperature_from_the_elastic_constants_in_K": 89, "least_lattice_thermal_conductivity_at_300_K_by_Cahill's_model_in_W/(m_K)": 0.2, "lattice_thermal_conductivity_at_300_K_by_Slack's_formula_in_W/(m_K)": 0.3}, "notes_on_the_results": {"notes": ["Sound, from the elastic constants by the DFT code's RPBE: in a polycrystal 2.13 km/s lengthwise and 1.08 in shear, from a bulk modulus of 9.9 GPa, a shear modulus of 3.9 GPa and a density of 3.32 g/cm³. Its acoustic impedance is 7.1 MRayl.", "The three waves' speeds in km/s are 2.82, 0.63 and 0.63 along a. Over all directions they range from 0.63 to 2.82.", "Debye temperature: 89 K, from a mean speed of 1.04 km/s, which is over the single crystal's directions and weights the slowest waves most.", "Cahill's model gives 0.20 W/(m K) at 300 K for the conductivity that its lattice would have as a glass, which is roughly the least that it could have.", "Slack's formula gives 0.35 W/(m K) at 300 K, for 2 atoms in the primitive cell and a Grüneisen parameter of 1.94, which is only guessed from Poisson's ratio, 0.33. No scattering of phonons was calculated."]}, "run_times": {"this_calculation": ["RPBE relaxation in a fixed cell for the elastic constants, 2 runs (2 atoms, 256 k-points, 1 step): 1 s each on 4 vCPUs (Intel Xeon)."]}}